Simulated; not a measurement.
{"formula": "Bi4Si3O12", "space_group": "I-43d", "property": "vacancy", "of": {"defect": "Bi vacancy", "charge": 0}, "method": {"name": "r²SCAN supercell, relaxed in a fixed cell", "program": "dft", "known_error": "In 25 pure metals the vacancy's energy was 0.3 eV from the measured one on average and up to 1.1 eV off, and five vacancies other than O's in compounds with a gap were 0.2 to 1.1 eV too low; no alloy or metallic compound was checked, and of magnetic compounds only two oxides, whose O vacancies were 0.3 and 0.9 eV too high."}, "notes": ["It is in a supercell of 76 atoms that repeats every 10.3 Å.", "In the compound the chemical potential of Bi is at most its element's, and wherever it is lower, the vacancy costs less by as much.", "Only the neutral defect was calculated, though in a crystal with a gap a charged one may cost less.", "The values leave out spin–orbit coupling.", "The remaining notes are on the crystal's structure and ground state.", "With spin–orbit coupling a gap in r²SCAN is usually too narrow, so it needn't be nearer the real one than the gap without."], "caution": "Some of these results are doubtful; see the notes after them.", "structure": {"cell": {"a": 10.312}, "sites": [["Bi", "16c", 0.0839, 0.0839, 0.0839], ["Si", "12a", 0.375, 0, 0.25], ["O", "48e", 0.0379, 0.1178, 0.6904]], "relaxed_in": "r²SCAN", "starting_structure": "a measured one from the Crystallography Open Database"}, "values": {"formation_energy_with_its_atom_put_in_its_element_eV": 8.33, "the_same_with_no_atom_moved_eV": 9.59, "element_as": "rhombohedral Bi (space group R-3m)", "change_of_net_moment_muB": 3.0}, "ground_state": {"method": "r²SCAN", "program": "dft", "energy_above_hull_meV_per_atom": 0, "magnetic_order": "none"}, "notes_on_the_results": {"notes": ["Relaxing moves the nearest atoms: 6 O by 0.12 to 0.22 Å outwards.", "The crystal's gap in r²SCAN is 4.57 eV, and the vacancy leaves 3.0 empty states in it, about 0.4 eV above the valence band.", "Many real oxides, nitrides and halides trap a hole on one or two anions beside a cation's vacancy, and a functional without exact exchange tends to spread it. So such a vacancy's empty levels may lie much deeper in the gap, and nothing here shows that it is a shallow acceptor.", "A learned potential (PET-OMat) gave DFT its first guess. It also pushed the atoms around this vacancy to look for other minima, and the lowest that it reached in that way led DFT to a higher form. From the undistorted crystal, DFT reached the same energy. Three further starting structures for DFT had a new bond between two of the vacancy's anions. Those gave no clearly lower form. Also relaxed: the same site from a pushed guess, 0.25 eV higher (its largest move is O's 1.32 Å and its shortest new contact is O–O at 1.48 Å); the same site from a starting structure with bonded anions, 0.79 eV higher (its largest move is O's 1.34 Å and its shortest new contact is O–O at 1.49 Å).", "The remaining notes are on the crystal's structure and ground state.", "The ground state's band edges weren't searched for again with spin–orbit coupling, so its gap with that may be too wide.", "Without spin–orbit coupling, a wide gap in r²SCAN of an oxide of Bi is typically within about 10% of the measured edge of absorption."]}, "run_times": {"this_property": ["The learned potential PET-OMat, relaxations of a supercell with a vacancy (75 atoms, 1 defect position): 2.8 min on 16 vCPUs (AMD EPYC).", "r²SCAN relaxation in a fixed cell, 13 runs (2×2×2 k-mesh): from 22 s (76 atoms, 6 steps) to 1.9 min (75 atoms, spin-polarised, 9 steps) on 16 vCPUs (AMD EPYC), summing to 14 min.", "r²SCAN single point, 20 runs (75 atoms, spin-polarised): from 27 s to 71 s (both of those: 2×2×2 k-mesh) on 16 vCPUs (AMD EPYC), summing to 16 min.", "r²SCAN single point, 2 runs (38 atoms): 19 s (16 k-points) and 27 s (54 k-points) on 4 vCPUs (AMD EPYC).", "Together these used 8.6 vCPU-hours.", "Its runs, timed or not, include those on the perfect crystal, but not any shared ones behind its element's energy."]}}